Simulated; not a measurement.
{"formula": "CaCu3Mn4O12", "space_group": "Im-3", "property": "electric field gradients and quadrupole couplings", "method": {"name": "r²SCAN+U (U = 1.7 eV on Mn)", "program": "dft", "known_error": "In our tests on 74 crystals, none a known magnet or with a U, 83 quadrupole couplings lay typically 10% from the measured ones, but small ones can be far off, and in four salts with nearly degenerate d orbitals Fe's Mössbauer splittings were mostly 1.6 to 3 times too large."}, "notes": ["The gradients are for atoms at rest. Vzz is the tensor's principal value of largest size. A coupling is the size of eQVzz/h, for the isotope's tabulated quadrupole moment Q (Stone, IAEA, INDC(NDS)-0833, 2021).", "The gradients are those of the magnetic state, whose order, uneven filling of the orbitals or slight distortion can give a site a gradient or an asymmetry that the structure's symmetry forbids. Where it makes a site's atoms differ, the largest is given. An NQR line leaves out the hyperfine field of that order, which would split it.", "The remaining notes are on the crystal's structure and ground state.", "r²SCAN binds monovalent Cu in oxides too weakly against divalent Cu and the metal, by about 0.1 eV for each Cu atom in our test against measurement. So it makes Cu₂O unstable against CuO and Cu, though the real one is stable.", "r²SCAN+U can choose the wrong magnetic order, or give one to a crystal that really has none."], "caution": "The crystal's structure or ground state is in some doubt; see the notes after the results.", "values": {"sites": {"Ca": {"Vzz_1e21_V_per_m2": 0.0}, "Cu": {"Vzz_1e21_V_per_m2": -7.3, "asymmetry": 0.11, "Vzz_axis": "along ⟨100⟩", "isotope": "63Cu", "quadrupole_coupling_size_MHz": 38.8, "highest_NQR_line_MHz": 19.5}, "Mn": {"Vzz_1e21_V_per_m2": -1.13, "asymmetry": 0.0, "isotope": "55Mn", "quadrupole_coupling_size_MHz": 9.02, "highest_NQR_line_MHz": 2.71}, "O": {"Vzz_1e21_V_per_m2": -9.6, "asymmetry": 0.66, "isotope": "17O", "quadrupole_coupling_size_MHz": 5.94, "highest_NQR_line_MHz": 1.66}}}, "structure": {"cell": {"a": 7.2}, "sites": [["Ca", "2a", 0, 0, 0], ["Cu", "6b", 0, 0.5, 0.5], ["Mn", "8c", 0.25, 0.25, 0.25], ["O", "24g", 0, 0.1813, 0.302]], "relaxed_in": "r²SCAN+U (U = 1.7 eV on Mn)", "starting_structure": "a measured one from the Crystallography Open Database"}, "ground_state": {"method": "r²SCAN+U", "program": "dft", "energy_above_hull_meV_per_atom": 1, "magnetic_order": "ferrimagnetic"}, "notes_on_the_results": {"notes": ["By Löwdin's projections, Cu's d orbitals hold 9.28 electrons, and dxy + dx²−y² − (dxz + dyz)/2 − dz² is −0.57, with z along the axis of Vzz. These counts move charge from anions to cations, so they compare only between sites with like neighbours, and to about 0.03 electron. A positive imbalance makes Vzz more positive, but uneven p orbitals, which aren't counted, often outweigh it.", "The remaining notes are on the crystal's structure and ground state.", "The electrons with a U may settle in several states, and this is the lowest that a search found in this cell.", "The crystal has moments on Cu, which has no U, and in our tests on such compounds so narrow a gap in r²SCAN+U was typically a seventh of HSE06's."]}, "run_times": {"this_property": ["r²SCAN+U single point with electric field gradients, 2 runs (20 atoms, spin-polarised): 52 s (8×8×8 k-mesh) and 71 s (10×10×10 k-mesh) on 16 vCPUs.", "r²SCAN+U single point (20 atoms, 8×8×8 k-mesh, spin-polarised): 19 s on 16 vCPUs (AMD EPYC).", "Together these used 38 vCPU-minutes."]}}